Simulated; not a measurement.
{"formula": "Ca2BiInO6", "space_group": "P2_1/c", "property": "electric field gradients and quadrupole couplings", "method": {"name": "r²SCAN", "program": "dft", "known_error": "In our tests on 74 crystals, 83 quadrupole couplings of various elements lay typically 10% from the measured ones, and within 25% four times in five, though small ones can be far off."}, "notes": ["The gradients are for atoms at rest. Vzz is the tensor's principal value of largest size. A coupling is the size of eQVzz/h, for the isotope's tabulated quadrupole moment Q (Stone, IAEA, INDC(NDS)-0833, 2021, and for Bi arXiv:2503.19488). A site's number counts its element's sites in the structure's order. The gradients are calculated with harder PAW data than usual, which can change the gradients at elements other than Bi by about a tenth.", "Spin–orbit coupling is left out, which can move the gradients at and beside Bi and In. In our tests it moved some heavy elements' by next to nothing, and Bi's in Bi₂Se₃ by over half.", "The remaining notes are on the crystal's structure and ground state.", "The gap of an oxide of Zn, Cd, In or tetravalent Sn in r²SCAN is often half the real one."], "caution": "Some of these results are doubtful; see the notes after them.", "values": {"sites": {"Ca": {"Vzz_1e21_V_per_m2": -3.01, "asymmetry": 0.51, "isotope": "43Ca", "quadrupole_coupling_size_MHz": 2.97, "highest_NQR_line_MHz": 0.619}, "Bi": {"Vzz_1e21_V_per_m2": 5.14, "asymmetry": 0.78, "Vzz_axis": "at 59° to its shortest bond (to O)", "isotope": "209Bi", "quadrupole_coupling_size_MHz": 52.4, "highest_NQR_line_MHz": 8.29}, "In": {"Vzz_1e21_V_per_m2": 2.78, "asymmetry": 0.81, "isotope": "115In", "quadrupole_coupling_size_MHz": 51.9, "highest_NQR_line_MHz": 8.18}, "O1": {"Vzz_1e21_V_per_m2": 10.3, "asymmetry": 0.27, "isotope": "17O", "quadrupole_coupling_size_MHz": 6.39, "highest_NQR_line_MHz": 1.89}, "O2": {"Vzz_1e21_V_per_m2": 10.6, "asymmetry": 0.07, "isotope": "17O", "quadrupole_coupling_size_MHz": 6.56, "highest_NQR_line_MHz": 1.97}, "O3": {"Vzz_1e21_V_per_m2": 10.5, "asymmetry": 0.08, "isotope": "17O", "quadrupole_coupling_size_MHz": 6.52, "highest_NQR_line_MHz": 1.95}}}, "structure": {"cell": {"a": 5.609, "b": 5.832, "c": 9.799, "beta": 124.58}, "sites": [["Ca", "4e", 0.2692, 0.0585, 0.752], ["Bi", "2a", 0, 0, 0], ["In", "2d", 0.5, 0, 0.5], ["O", "4e", 0.1275, 0.0522, 0.246], ["O", "4e", 0.2544, 0.7022, 0.0651], ["O", "4e", 0.3628, 0.1935, 0.0591]], "relaxed_in": "r²SCAN", "starting_structure": "a calculated one from the Alexandria database"}, "ground_state": {"method": "r²SCAN", "program": "dft", "energy_above_hull_meV_per_atom": 0, "magnetic_order": "none"}, "notes_on_the_results": {"notes": ["By Löwdin's projections, Bi's p orbital along the axis of Vzz holds 0.56 electrons, and the two across it 0.57 each on average. These counts move charge from anions to cations, so they compare only between sites with like neighbours, and to about 0.03 electron. In our tests an imbalance of under 0.2 electron followed the gradient poorly.", "Where the asymmetry is near 1, Vzz's sign and axis say little."]}, "run_times": {"this_property": ["r²SCAN single point with electric field gradients (20 atoms, 150 k-points, 800 eV cutoff): 17 s on 16 vCPUs (AMD EPYC).", "r²SCAN single point (20 atoms, 150 k-points): 13 s on 16 vCPUs (AMD EPYC).", "Together these used 8.0 vCPU-minutes."]}}